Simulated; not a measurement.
{"formula": "Bi2Se2S", "space_group": "R3m", "property": "surface energy and band edges", "of": {"face": "(0 0 0 1)", "terminations": ["S, with Bi at 1.39 Å beneath it as cut", "Se, with Bi at 1.57 Å beneath it as cut"]}, "method": {"name": "r²SCAN+rVV10 on a slab", "program": "dft"}, "notes": ["The cut breaks no bond between nearest neighbours.", "The slab's two sides differ, so its energy and stress are their means, and any pair of numbers is in the order of the terminations.", "The slab is bare and stoichiometric. A learned potential (PET-OMat) chose its cut.", "The values leave out spin–orbit coupling.", "The remaining notes are on the crystal's structure and ground state.", "The ground state's two gaps alone don't show whether spin–orbit coupling has inverted the bands.", "Without spin–orbit coupling, the gap in r²SCAN+rVV10 of a compound of Pb, Bi or Po can be far wider than the real one, as it is in PbTe and Bi₂Te₃.", "With spin–orbit coupling a gap in r²SCAN+rVV10 is usually too narrow, unless the bands are inverted, so it needn't be nearer the real one than the gap without."], "caution": "Some of these results are doubtful; see the notes after them.", "values": {"mean_surface_energy_J_per_m2": null, "ionisation_energy_eV": null, "electron_affinity_eV": null}, "structure": {"cell": {"a": 4.104, "c": 28.899}, "sites": [["Bi", "3a", 0, 0, 0], ["Bi", "3a", 0, 0, 0.1981], ["Se", "3a", 0, 0, 0.3876], ["Se", "3a", 0, 0, 0.5985], ["S", "3a", 0, 0, 0.8168]], "relaxed_in": "r²SCAN+rVV10", "starting_structure": "a calculated one from the Open Quantum Materials Database", "slab": {"atoms": 15, "thickness_A": 28.9, "surface_cell": {"a": 4.1, "b": 4.1, "gamma": 120.0}}}, "ground_state": {"method": "r²SCAN+rVV10", "program": "dft", "energy_above_hull_meV_per_atom": 23, "magnetic_order": "none"}, "notes_on_the_results": {"notes": ["As cut, the slab has an electric field inside, from a polar cut or from charge that passes between its sides, and it wasn't relaxed. Another termination of this face needn't have one. Such a field tilts a slab's levels, and makes its energy depend on its thickness. So its figures are unreliable, and none is given as a value.", "The remaining notes are on the crystal's structure and ground state.", "The crystal lies 23 meV per atom above another structure of this formula, one built by analogy with a form of Bi₂Te₂S, in space group R-3m."], "on_the_method": {"known_error": "None applies, since it gives no value."}}, "run_times": {"this_property": ["The learned potential PET-OMat, first guess at the structure, which DFT may not use (5 atoms): 8 s on 4 vCPUs (Intel Xeon).", "The learned potential PET-OMat, screening and relaxations of candidate slabs (at most 128 atoms, 14 faces): 2.2 min on 16 vCPUs (AMD EPYC).", "r²SCAN+rVV10 single point, 2 runs: 12 s (5 atoms, 196 k-points) and 20 s (15 atoms, 49 k-points, cell with vacuum) on 4 vCPUs (AMD EPYC).", "r²SCAN+rVV10 single point with band energies, 2 runs (5 atoms, bands at 1 k-point): 7 s (121 k-points) and 8 s (144 k-points) on 4 vCPUs (AMD EPYC).", "HSE06 single point with band energies (5 atoms, 121 k-points, bands at 5 k-points): 22 s on 16 vCPUs (Intel Xeon).", "Together these used 45 vCPU-minutes."]}}